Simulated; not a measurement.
{"formula": "BaTiSi3O9", "space_group": "P-6c2", "property": "the elastic constants, and the bulk, shear and Young's moduli", "method": {"name": "small strains, starting from the crystal as relaxed in AM05", "program": "VASP 6.6.1", "run_in": "AM05", "as_run": ["VASP strained the relaxed crystal, in AM05."], "in_general": "The cell is strained slightly along each independent direction, its atoms are relaxed, and the elastic constants are read from the stresses, in the ground state's own method and magnetic order. The moduli are Hill's means for a dense polycrystal at 0 K. They say how a perfect crystal gives at first, and nothing of when it yields or breaks. Our DFT code, VASP or ABINIT gives the forces and stresses, and our own scripts fit the constants to them. Outside our DFT code they also relax the atoms, and they correct VASP's stress for its cutoff."}, "notes": ["VASP strained the relaxed crystal, in AM05."], "values": {"bulk_modulus_in_GPa": 111, "shear_modulus_in_GPa": 58, "Young's_modulus_in_GPa": 148}, "structure": {"cell": {"a": 6.654, "c": 9.835}, "sites": [["Ba", "2a", 0, 0, 0], ["Ti", "2c", "1/3", "2/3", 0], ["Si", "6k", 0.447, 0.0435, 0.25], ["O", "6k", 0.4109, 0.2722, 0.25], ["O", "12l", 0.0979, 0.42, 0.1126]], "relaxed_in": "AM05", "starting_structure": "a measured one from the Crystallography Open Database"}, "notes_on_the_results": {"notes": ["Elastic constants in GPa (atoms relaxed under strains of about 1%, x along a and y in the plane of a and b): C₁₁ = 180, C₁₂ = 61.9, C₁₃ = 77.4, C₃₃ = 211, C₄₄ = 55.9.", "A polycrystal, by Hill's mean: bulk modulus 111 GPa, shear modulus 57.8 GPa, Young's modulus 148 GPa, Poisson's ratio 0.28."]}, "run_times": {"this_calculation": ["The learned potential PET-OMat, finite-difference Hessian to precondition DFT's relaxation, 5 runs (28 atoms): 10 to 15 s each on 4 vCPUs (Intel Xeon), summing to 61 s.", "VASP, AM05 relaxation in a fixed cell for the elastic constants, 5 runs (28 atoms, 75 k-points): from 1.7 min (1 step) to 11 min (4 steps) on 32 vCPUs, summing to 26 min.", "Together these used 14 vCPU-hours."]}}